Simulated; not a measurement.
{"formula": "ScOsB2", "space_group": "Pnma", "property": "plasma frequency and Fermi velocity", "method": {"name": "r²SCAN", "program": "The DFT code and BoltzTraP2 26.3.1", "known_error": "In our tests on 28 metals, its plasma frequencies missed the measured ones by 13% in the median and were mostly too high, most of all in the magnets Fe and FeSn, at 1.7 and 2.6 times the measured."}, "notes": ["BoltzTraP2 interpolated the bands from 1296 irreducible k-points. The sums over the Fermi surface are at 300 K, without spin–orbit coupling. The plasma frequency is Drude's, unscreened. All electrons are taken to have one mean free path λ, which isn't calculated. Correlations that make electrons heavier are left out."], "structure": {"cell": {"a": 5.641, "b": 5.181, "c": 6.164}, "sites": [["Sc", "4c", 0.0106, 0.25, 0.1712], ["Os", "4c", 0.1775, 0.25, 0.6796], ["B", "8d", 0.1453, 0.5807, 0.4667]], "relaxed_in": "r²SCAN", "starting_structure": "a calculated one from the Materials Project"}, "values": {"plasma_frequency_eV": 2.03, "rms_fermi_velocity_1e5_m_per_s": 2.36, "resistivity_times_mean_free_path_1e-16_ohm_m2": 30.6, "lowest_plasma_frequency_eV": 1.92, "highest_plasma_frequency_eV": 2.18, "resistivity_times_mean_free_path_along_best_axis_1e-16_ohm_m2": 27.1, "resistivity_times_mean_free_path_along_worst_axis_1e-16_ohm_m2": 33.9}, "ground_state": {"method": "r²SCAN", "program": "dft", "energy_above_hull_meV_per_atom": 0, "magnetic_order": "none"}, "notes_on_the_results": {"notes": ["The plasma frequency is 2.18 eV along a, 1.99 along b and 1.92 along c, with a root mean square of 2.03. On their own k-mesh, these sums have 0.32 states per eV and atom at the Fermi level.", "The resistivity times λ is 27.1 × 10⁻¹⁶ Ω m² along a, 31.6 along b and 33.9 along c, with a harmonic mean of 30.6."]}, "run_times": {"this_property": ["r²SCAN single point with band energies, 7 runs (16 atoms, 240 k-points): from 8 s (bands at 84 k-points) to 33 s (bands at 1,296 k-points) on 16 vCPUs (AMD EPYC), summing to 2.0 min.", "BoltzTraP2, band interpolation and Boltzmann transport, 4 runs (16 atoms, 4 bands): from 2 s (84 irreducible k-points) to 10 s (1,296 irreducible k-points) on 4 vCPUs (AMD EPYC), summing to 18 s.", "Together these used 33 vCPU-minutes."]}}